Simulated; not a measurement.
{"material": "Pd(001) on NiSi₂(111) (fluorite structure)", "family": "metal films on ceramics with which they would react", "design": {"metal": "Pd(001)", "substrate": "NiSi2(111)"}, "interface": "Pd(001) on NiSi₂(111) (fluorite structure)", "metal_structure": "fcc", "model": "A clean film on a clean face, at 0 K. It is strained to a common cell with at least six of its atoms to a layer, and never to a smaller one or a multiple of that, even where the two lattices match, so it usually meets the face at many different sites. The work of adhesion is the work to part them, or twice the metal's surface energy if that is less. The contact angle follows from it by the Young–Dupré equation.", "method": "r²SCAN+rVV10 with PAW at 450 eV, in the DFT code. The learned potential PET-MAD searched for the face's reconstruction and the film's placing, and DFT relaxed the lowest that it found, with the ceramic's lower half held and the film's outer layers rigid. There is no dipole correction. Each material's crystal and surface energy, and an insulator's band edges, were calculated once beforehand, and aren't among this design's timed runs.", "check_against_measurements": {"summary": "This method failed its check. On 45 pairs that would react, changes in the work of adhesion were 1.3 J/m² from those of liquid drops, mostly read at second hand, where 0.45 was allowed and predicting none gives 0.94. Under half of the large changes had the right sign. The drops' works were divided by 0.78, for temperature. A real drop lies on the products of its reaction, while this film lies on the unreacted crystal. The angle was not scored, and the height and any barrier are unchecked.", "properties": {}}, "work_of_adhesion_J_per_m2": 4.04, "work_to_part_J_per_m2": 4.04, "work_to_part_before_sides_relax_J_per_m2": 4.54, "work_to_part_by_PET_MAD_J_per_m2": 3.67, "given_back_as_sides_relax_J_per_m2": {"film": 0.25, "ceramic": 0.25}, "contact_angle_degrees": 22, "metal_surface_energy_J_per_m2": 2.1, "ceramic_surface_energy_mean_of_both_faces_J_per_m2": 1.33, "first_layer_above_highest_ceramic_atom_angstrom": 1.45, "first_layer_to_nearest_ceramic_atom": {"Pd–Si": {"least_angstrom": 2.21, "mean_angstrom": 2.31, "film_atoms": 17, "film_atoms_near_the_least": 17, "near_means_within_angstrom": 0.35}, "Pd–Ni": {"least_angstrom": 2.64, "mean_angstrom": 2.93, "film_atoms": 17, "film_atoms_near_the_least": 12, "near_means_within_angstrom": 0.35}}, "in_the_top_angstrom_of_a_cell_of_the_bare_face": "1 Si and 1 Ni", "area_angstrom2": 125.2, "film_principal_strains": [0.0167, -0.0437], "angle_as_laid_between_film_shortest_in_plane_bond_and_face_shortest_repeat_degrees": 8.2, "k_mesh": [3, 2, 1], "crystals": ["NiSi₂ is indexed in Fm-3m, with a = 5.376 Å, as DFT relaxed it. It started from the Crystallography Open Database's entry 1537763, which PET-MAD relaxed first."], "structure_relaxed_by_PET_MAD": {"cell_angstrom": [[7.603, 6.584, 0.0], [-11.405, 6.584, 0.0], [0.0, 0.0, 26.486]], "elements": ["Si", "Si", "Si", "Si", "Si", "Si", "Si", "Si", "Si", "Si", "Ni", "Ni", "Ni", "Ni", "Ni", "Ni", "Ni", "Ni", "Ni", "Ni", "Si", "Si", "Si", "Si", "Si", "Si", "Si", "Si", "Si", "Si", "Si", "Si", "Si", "Si", "Si", "Si", "Si", "Si", "Si", "Si", "Ni", "Ni", "Ni", "Ni", "Ni", "Ni", "Ni", "Ni", "Ni", "Ni", "Si", "Si", "Si", "Si", "Si", "Si", "Si", "Si", "Si", "Si", "Si", "Si", "Si", "Si", "Si", "Si", "Si", "Si", "Si", "Si", "Ni", "Ni", "Ni", "Ni", "Ni", "Ni", "Ni", "Ni", "Ni", "Ni", "Si", "Si", "Si", "Si", "Si", "Si", "Si", "Si", "Si", "Si", "Pd", "Pd", "Pd", "Pd", "Pd", "Pd", "Pd", "Pd", "Pd", "Pd", "Pd", "Pd", "Pd", "Pd", "Pd", "Pd", "Pd", "Pd", "Pd", "Pd", "Pd", "Pd", "Pd", "Pd", "Pd", "Pd", "Pd", "Pd", "Pd", "Pd", "Pd", "Pd", "Pd", "Pd", "Pd", "Pd", "Pd", "Pd", "Pd", "Pd", "Pd", "Pd", "Pd", "Pd", "Pd", "Pd", "Pd", "Pd", "Pd", "Pd", "Pd", "Pd", "Pd", "Pd", "Pd", "Pd", "Pd", "Pd", "Pd", "Pd", "Pd", "Pd", "Pd", "Pd", "Pd", "Pd", "Pd", "Pd"], "positions_angstrom": [[-3.812, 8.774, 5.5], [-1.911, 12.066, 5.5], [-1.911, 5.482, 5.5], [-0.01, 8.774, 5.5], [-5.712, 5.482, 5.5], [1.891, 5.482, 5.5], [3.792, 8.774, 5.5], [-7.613, 8.774, 5.5], [5.692, 5.482, 5.5], [-0.01, 2.19, 5.5], [-5.709, 7.679, 6.205], [-3.808, 10.971, 6.205], [-3.808, 4.387, 6.205], [-1.907, 7.679, 6.205], [-0.006, 10.971, 6.205], [-0.006, 4.387, 6.205], [1.894, 7.679, 6.205], [-9.51, 7.679, 6.205], [3.795, 4.387, 6.205], [5.696, 7.679, 6.205], [-7.609, 6.582, 6.907], [-5.708, 9.874, 6.907], [1.895, 9.874, 6.907], [-3.808, 6.582, 6.907], [-1.907, 9.874, 6.907], [-1.907, 3.289, 6.907], [-0.006, 6.582, 6.907], [7.597, 6.582, 6.907], [1.895, 3.289, 6.907], [3.796, 6.582, 6.907], [-5.705, 7.68, 8.491], [-3.804, 10.973, 8.491], [-3.804, 4.388, 8.491], [-1.903, 7.68, 8.491], [-0.002, 10.973, 8.491], [-0.002, 4.388, 8.491], [1.898, 7.68, 8.491], [-9.506, 7.68, 8.491], [3.799, 4.388, 8.491], [5.7, 7.68, 8.491], [-7.603, 6.584, 9.264], [-5.702, 9.877, 9.264], [-5.702, 3.292, 9.264], [-3.802, 6.584, 9.264], [-1.901, 9.877, 9.264], [-1.901, 3.292, 9.264], [-0.0, 6.584, 9.264], [0.0, 0.0, 9.264], [1.901, 3.292, 9.264], [3.802, 6.584, 9.264], [-3.802, 8.782, 10.014], [-1.897, 12.07, 10.027], [-1.893, 5.506, 10.1], [-0.008, 8.784, 10.095], [-5.707, 5.487, 10.045], [1.907, 5.48, 10.01], [3.81, 8.782, 10.082], [-7.606, 8.766, 10.065], [5.694, 5.472, 10.048], [-0.005, 2.191, 10.013], [-7.622, 6.57, 11.614], [-5.756, 9.859, 11.627], [1.904, 9.84, 11.596], [-3.792, 6.569, 11.622], [-1.899, 9.872, 11.612], [-1.894, 3.356, 11.677], [0.042, 6.603, 11.653], [7.576, 6.563, 11.587], [1.913, 3.239, 11.594], [3.85, 6.595, 11.633], [-3.85, 8.735, 12.245], [-1.936, 12.054, 12.28], [-1.838, 5.588, 12.422], [-0.015, 8.789, 12.395], [-5.724, 5.43, 12.288], [1.976, 5.453, 12.233], [3.836, 8.806, 12.377], [-7.639, 8.728, 12.367], [5.694, 5.457, 12.336], [-0.016, 2.202, 12.25], [-5.674, 7.635, 13.153], [-3.818, 10.9, 13.071], [-3.76, 4.529, 13.128], [-2.037, 8.038, 13.476], [-0.048, 11.201, 13.384], [0.136, 4.398, 13.081], [1.934, 7.62, 13.033], [-9.669, 7.576, 13.214], [3.742, 4.243, 13.248], [5.787, 7.613, 13.16], [4.585, 7.825, 15.05], [6.998, 10.803, 15.165], [4.37, 10.441, 15.198], [1.87, 9.956, 14.142], [9.549, 14.037, 15.237], [6.985, 13.445, 14.817], [4.214, 13.091, 14.769], [1.486, 12.684, 14.874], [-1.283, 12.493, 14.884], [6.745, 16.22, 14.941], [3.973, 15.862, 14.839], [1.283, 15.57, 14.894], [-1.315, 15.305, 14.999], [7.408, 8.168, 14.829], [3.711, 18.625, 15.03], [1.081, 18.325, 14.972], [9.655, 11.398, 14.814], [6.095, 6.613, 17.033], [8.583, 9.708, 17.036], [5.888, 9.28, 17.085], [3.132, 8.974, 17.089], [11.022, 12.796, 17.067], [8.308, 12.414, 17.06], [5.597, 12.066, 17.061], [2.898, 11.678, 17.039], [0.267, 11.253, 16.944], [8.042, 15.152, 17.081], [5.395, 14.73, 16.952], [2.736, 14.342, 16.937], [0.062, 13.956, 16.998], [-2.633, 13.6, 17.017], [5.204, 17.433, 17.002], [2.521, 17.037, 17.008], [-0.159, 16.718, 17.011], [4.624, 7.776, 19.04], [7.083, 10.875, 19.04], [4.4, 10.487, 19.04], [1.716, 10.1, 19.04], [9.543, 13.973, 19.04], [6.86, 13.586, 19.04], [4.176, 13.199, 19.04], [1.493, 12.811, 19.04], [-1.19, 12.424, 19.04], [6.636, 16.297, 19.04], [3.953, 15.91, 19.04], [1.269, 15.523, 19.04], [-1.414, 15.135, 19.04], [7.307, 8.163, 19.04], [3.729, 18.621, 19.04], [1.046, 18.234, 19.04], [9.767, 11.262, 19.04], [6.077, 6.614, 20.986], [8.537, 9.713, 20.986], [5.854, 9.325, 20.986], [3.17, 8.938, 20.986], [10.997, 12.811, 20.986], [8.313, 12.424, 20.986], [5.63, 12.037, 20.986], [2.946, 11.649, 20.986], [0.263, 11.262, 20.986], [8.09, 15.135, 20.986], [5.406, 14.748, 20.986], [2.723, 14.361, 20.986], [0.039, 13.973, 20.986], [-2.644, 13.586, 20.986], [5.183, 17.459, 20.986], [2.499, 17.072, 20.986], [-0.184, 16.684, 20.986]]}, "structure_relaxed_by_DFT": {"cell_angstrom": [[7.603, 6.584, 0.0], [-11.405, 6.584, 0.0], [0.0, 0.0, 26.486]], "elements": ["Si", "Si", "Si", "Si", "Si", "Si", "Si", "Si", "Si", "Si", "Ni", "Ni", "Ni", "Ni", "Ni", "Ni", "Ni", "Ni", "Ni", "Ni", "Si", "Si", "Si", "Si", "Si", "Si", "Si", "Si", "Si", "Si", "Si", "Si", "Si", "Si", "Si", "Si", "Si", "Si", "Si", "Si", "Ni", "Ni", "Ni", "Ni", "Ni", "Ni", "Ni", "Ni", "Ni", "Ni", "Si", "Si", "Si", "Si", "Si", "Si", "Si", "Si", "Si", "Si", "Si", "Si", "Si", "Si", "Si", "Si", "Si", "Si", "Si", "Si", "Ni", "Ni", "Ni", "Ni", "Ni", "Ni", "Ni", "Ni", "Ni", "Ni", "Si", "Si", "Si", "Si", "Si", "Si", "Si", "Si", "Si", "Si", "Pd", "Pd", "Pd", "Pd", "Pd", "Pd", "Pd", "Pd", "Pd", "Pd", "Pd", "Pd", "Pd", "Pd", "Pd", "Pd", "Pd", "Pd", "Pd", "Pd", "Pd", "Pd", "Pd", "Pd", "Pd", "Pd", "Pd", "Pd", "Pd", "Pd", "Pd", "Pd", "Pd", "Pd", "Pd", "Pd", "Pd", "Pd", "Pd", "Pd", "Pd", "Pd", "Pd", "Pd", "Pd", "Pd", "Pd", "Pd", "Pd", "Pd", "Pd", "Pd", "Pd", "Pd", "Pd", "Pd", "Pd", "Pd", "Pd", "Pd", "Pd", "Pd", "Pd", "Pd", "Pd", "Pd", "Pd", "Pd"], "positions_angstrom": [[-3.812, 8.774, 5.5], [-1.911, 12.066, 5.5], [-1.911, 5.482, 5.5], [-0.01, 8.774, 5.5], [-5.712, 5.482, 5.5], [1.891, 5.482, 5.5], [3.792, 8.774, 5.5], [-7.613, 8.774, 5.5], [5.692, 5.482, 5.5], [-0.01, 2.19, 5.5], [-5.709, 7.679, 6.205], [-3.808, 10.971, 6.205], [-3.808, 4.387, 6.205], [-1.907, 7.679, 6.205], [-0.006, 10.971, 6.205], [-0.006, 4.387, 6.205], [1.894, 7.679, 6.205], [-9.51, 7.679, 6.205], [3.795, 4.387, 6.205], [5.696, 7.679, 6.205], [-7.609, 6.582, 6.907], [-5.708, 9.874, 6.907], [1.895, 9.874, 6.907], [-3.808, 6.582, 6.907], [-1.907, 9.874, 6.907], [-1.907, 3.289, 6.907], [-0.006, 6.582, 6.907], [7.597, 6.582, 6.907], [1.895, 3.289, 6.907], [3.796, 6.582, 6.907], [-5.705, 7.68, 8.491], [-3.804, 10.973, 8.491], [-3.804, 4.388, 8.491], [-1.903, 7.68, 8.491], [-0.002, 10.973, 8.491], [-0.002, 4.388, 8.491], [1.898, 7.68, 8.491], [-9.506, 7.68, 8.491], [3.799, 4.388, 8.491], [5.7, 7.68, 8.491], [-7.603, 6.584, 9.264], [-5.702, 9.877, 9.264], [-5.702, 3.292, 9.264], [-3.802, 6.584, 9.264], [-1.901, 9.877, 9.264], [-1.901, 3.292, 9.264], [0.0, 6.584, 9.264], [0.0, 0.0, 9.264], [1.901, 3.292, 9.264], [3.802, 6.584, 9.264], [-3.804, 8.782, 10.026], [-1.9, 12.072, 10.045], [-1.894, 5.511, 10.107], [-0.011, 8.787, 10.104], [-5.708, 5.487, 10.052], [1.907, 5.478, 10.021], [3.806, 8.784, 10.082], [-7.609, 8.766, 10.08], [5.691, 5.474, 10.067], [-0.007, 2.192, 10.031], [-7.623, 6.547, 11.612], [-5.76, 9.854, 11.629], [1.894, 9.85, 11.587], [-3.787, 6.576, 11.622], [-1.897, 9.861, 11.62], [-1.896, 3.342, 11.666], [0.039, 6.596, 11.644], [7.572, 6.566, 11.606], [1.921, 3.238, 11.602], [3.845, 6.582, 11.624], [-3.851, 8.748, 12.261], [-1.942, 12.04, 12.304], [-1.838, 5.579, 12.405], [-0.009, 8.781, 12.394], [-5.71, 5.446, 12.297], [1.976, 5.443, 12.245], [3.826, 8.8, 12.352], [-7.637, 8.7, 12.372], [5.682, 5.451, 12.352], [-0.009, 2.203, 12.273], [-5.665, 7.637, 13.166], [-3.832, 10.897, 13.073], [-3.749, 4.527, 13.118], [-2.03, 8.003, 13.448], [-0.036, 11.198, 13.377], [0.13, 4.407, 13.067], [1.934, 7.606, 13.015], [-9.658, 7.565, 13.203], [3.743, 4.213, 13.258], [5.775, 7.63, 13.144], [4.564, 7.813, 15.036], [6.982, 10.796, 15.14], [4.362, 10.428, 15.184], [1.89, 9.93, 14.104], [9.538, 14.04, 15.22], [6.979, 13.443, 14.829], [4.203, 13.083, 14.756], [1.479, 12.667, 14.872], [-1.27, 12.502, 14.883], [6.741, 16.222, 14.916], [3.982, 15.848, 14.836], [1.276, 15.58, 14.888], [-1.334, 15.316, 14.984], [7.391, 8.162, 14.836], [3.724, 18.638, 15.01], [1.088, 18.332, 14.967], [9.647, 11.406, 14.813], [6.094, 6.614, 17.009], [8.573, 9.71, 17.011], [5.884, 9.278, 17.065], [3.134, 8.974, 17.072], [11.015, 12.793, 17.047], [8.305, 12.411, 17.044], [5.598, 12.08, 17.025], [2.899, 11.683, 17.027], [0.265, 11.253, 16.936], [8.04, 15.159, 17.057], [5.394, 14.736, 16.941], [2.732, 14.339, 16.919], [0.06, 13.96, 16.968], [-2.628, 13.597, 16.996], [5.203, 17.43, 16.972], [2.521, 17.035, 16.98], [-0.163, 16.717, 16.988], [4.624, 7.778, 19.004], [7.084, 10.877, 19.004], [4.4, 10.489, 19.004], [1.717, 10.102, 19.004], [9.544, 13.975, 19.004], [6.86, 13.588, 19.004], [4.177, 13.201, 19.004], [1.493, 12.813, 19.004], [-1.19, 12.426, 19.004], [6.636, 16.299, 19.004], [3.953, 15.912, 19.004], [1.27, 15.525, 19.004], [-1.414, 15.137, 19.004], [7.307, 8.166, 19.004], [3.729, 18.623, 19.004], [1.046, 18.236, 19.004], [9.767, 11.264, 19.004], [6.077, 6.616, 20.95], [8.537, 9.715, 20.95], [5.854, 9.328, 20.95], [3.17, 8.94, 20.95], [10.997, 12.813, 20.95], [8.314, 12.426, 20.95], [5.63, 12.039, 20.95], [2.947, 11.651, 20.95], [0.263, 11.264, 20.95], [8.09, 15.137, 20.95], [5.406, 14.75, 20.95], [2.723, 14.363, 20.95], [0.04, 13.975, 20.95], [-2.644, 13.588, 20.95], [5.183, 17.461, 20.95], [2.499, 17.074, 20.95], [-0.184, 16.687, 20.95]]}, "notes_on_the_results": {"warnings": ["The ceramic's top, from which the height is taken, is at its highest Si, and 0.43 Å above the bare face's. Of the atoms in its outer 1 Å, 7 of 10 Si have risen by 0.10 to 0.43 Å. The rest have kept their heights within 0.1 Å.", "The ceramic itself would cleave for less than the work of adhesion, at 2.67 J/m².", "By PET-MAD's energies of known phases, these two would react, by 0.47 eV an atom. This is their contact before any new phase has grown."]}, "run_times": ["search of a film's placings with PET-MAD (158 atoms): 222 s on 16 vCPUs (AMD EPYC).", "r²SCAN+rVV10 relaxation of a slab, 5 runs (68 to 158 atoms): 61 to 836 s each on 16 vCPUs (Intel Xeon)."]}